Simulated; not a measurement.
{"material": "amorphous Nb₀.₈Ti₀.₂O₂.₄ on Si", "family": "amorphous insulators on silicon, germanium and other cubic channels", "design": {"channel": "Si", "host": "Nb", "guest": "Ti", "share": 0.2, "nitrogen": 0}, "what": "one periodic stack of amorphous Nb₀.₈Ti₀.₂O₂.₄ and Si(001), with two interfaces", "formula": "Nb28Ti7O100Si88", "method": "A stack is periodic, with two abrupt interfaces on Si(001), and has no native oxide, interlayer, hydrogen or fixed charge. The insulator has just enough extra anions to take the electrons of the faces' cut bonds. The insulator was melted and quenched between the faces by the learned potential PET-MAD, with every mass set to 25 u, under restraints that keep the channel whole, its back bonds free of anions, the anions apart and the film unpolarised. Then r²SCAN relaxed it for up to about eight steps at one k-point, with the channel's inner planes held, and lined up the two sides by the potentials at their atoms. The insulator's edges are medians over 6 cells of the glass alone, which PET-MAD quenched and r²SCAN relaxed. They are from PBE0 with 1/ε∞ of exact exchange, in one snapshot of PET-MAD's zero-point and 300 K vibrations. The channel's edges are HSE06's at r²SCAN's lattice, with the valence edge raised as spin–orbit coupling raises r²SCAN's. The code is our DFT code, but for the channel's lattice and spin–orbit shift and the glass's ε∞, which are VASP's.", "check_against_measurements": {"summary": "This method failed its check, against internal photoemission from one group on 12 channels and photoemission from seven groups on silicon. Between channels, a change in the insulator's conduction edge over the channel's valence edge was 0.68 eV off (root mean square), where 0.5 was allowed and predicting no change gives 0.70. A change of insulator was 0.69 eV off for electrons, against 0.64, and 0.87 for holes, against 0.92. Without silica, both were about twice as far off as predicting no change. Against internal photoemission, the conduction edges of insulators other than silica lay 0.5 eV too low on silicon, on average, and 0.5 eV too high on germanium. Barriers for holes were 0.7 eV too high on average, and Al₂O₃'s and HfO₂'s on silicon 0.9 to 2.3 eV too high. Nine of the alloy channels weren't compared, SiGe among them. The channel's gap, which the barrier for electrons subtracts, is unchecked, as are the density, the permittivity and the bonds.", "properties": {}}, "caveats": ["The potential feels no long-range field, and it sets where the ions near the interface end up, and so the interface's dipole. Melting eight pairs again in r²SCAN moved their mean barriers by up to 0.7 eV, and the standard errors leave that out.", "A stack has a gap if r²SCAN gives it over 0.3 eV at its one k-point. The others are averaged in, and the mean is unsound if they are the majority.", "By our own rule, a cell is partly crystallised if its cations' strongest Bragg peak is over half a perfect crystal's. Glassy ones have 0.15 to 0.4 of it, and some lie between.", "The hybrid's gaps of these glasses can miss those of real films by about 2 eV either way. Silica's is 9.9 eV against a measured 8.9 (Afanas'ev and Stesmans, 2000)."], "this_stack": {"electron_barrier_ev": null, "hole_barrier_ev": null, "r2scan_gap_at_one_k_point_ev": 0.013}, "mean_of_all_stacks": {"electron_barrier_ev": null, "hole_barrier_ev": null, "percent_with_a_gap": 40.0}, "partly_crystallised": false, "strongest_bragg_peak_of_the_cations": 0.245, "mean_atom_of_the_channel_faces": {"bonds_to_insulator_anions": 2.125, "bonds_to_insulator_cations": 0.0, "bonds_along_the_face": 0.0, "share_with_under_four_bonds": 0.0}, "largest_force_left_ev_angstrom": 0.085, "quench_ps": 13.8, "structure_from_learned_potential": {"lattice_angstrom": [[10.88, 0.0, 0.0], [0.0, 10.88, 0.0], [0.0, 0.0, 37.089]], "sites_fractional": [["Si", 0.9891, 0.9865, 0.3706], ["Si", 0.2578, 0.2884, 0.3621], ["Si", 0.973, 0.4722, 0.3663], ["Si", 0.2685, 0.7812, 0.3629], ["Si", 0.5008, 0.9214, 0.3838], ["Si", 0.7494, 0.2813, 0.3714], ["Si", 0.4675, 0.4869, 0.361], ["Si", 0.7908, 0.7722, 0.3675], ["Si", 0.1152, 0.3824, 0.3259], ["Si", 0.3635, 0.1394, 0.3286], ["Si", 0.1194, 0.8827, 0.3295], ["Si", 0.3692, 0.6344, 0.3267], ["Si", 0.6204, 0.3793, 0.3293], ["Si", 0.868, 0.1309, 0.3366], ["Si", 0.6294, 0.8726, 0.3342], ["Si", 0.8804, 0.6249, 0.3304], ["Si", 0.9939, 0.244, 0.2941], ["Si", 0.2493, 0.0036, 0.2934], ["Si", 0.0021, 0.7499, 0.2932], ["Si", 0.247, 0.504, 0.2916], ["Si", 0.5005, 0.2493, 0.2932], ["Si", 0.7489, 0.0041, 0.2965], ["Si", 0.5066, 0.7534, 0.2936], ["Si", 0.7496, 0.5037, 0.2937], ["Si", 0.125, 0.125, 0.2567], ["Si", 0.375, 0.375, 0.2567], ["Si", 0.125, 0.625, 0.2567], ["Si", 0.375, 0.875, 0.2567], ["Si", 0.625, 0.125, 0.2567], ["Si", 0.875, 0.375, 0.2567], ["Si", 0.625, 0.625, 0.2567], ["Si", 0.875, 0.875, 0.2567], ["Si", 0.0, 0.0, 0.22], ["Si", 0.25, 0.25, 0.22], ["Si", 0.0, 0.5, 0.22], ["Si", 0.25, 0.75, 0.22], ["Si", 0.5, 0.0, 0.22], ["Si", 0.75, 0.25, 0.22], ["Si", 0.5, 0.5, 0.22], ["Si", 0.75, 0.75, 0.22], ["Si", 0.125, 0.375, 0.1833], ["Si", 0.375, 0.125, 0.1833], ["Si", 0.125, 0.875, 0.1833], ["Si", 0.375, 0.625, 0.1833], ["Si", 0.625, 0.375, 0.1833], ["Si", 0.875, 0.125, 0.1833], ["Si", 0.625, 0.875, 0.1833], ["Si", 0.875, 0.625, 0.1833], ["Si", 0.0, 0.25, 0.1467], ["Si", 0.25, 0.0, 0.1467], ["Si", 0.0, 0.75, 0.1467], ["Si", 0.25, 0.5, 0.1467], ["Si", 0.5, 0.25, 0.1467], ["Si", 0.75, 0.0, 0.1467], ["Si", 0.5, 0.75, 0.1467], ["Si", 0.75, 0.5, 0.1467], ["Si", 0.125, 0.125, 0.11], ["Si", 0.375, 0.375, 0.11], ["Si", 0.125, 0.625, 0.11], ["Si", 0.375, 0.875, 0.11], ["Si", 0.625, 0.125, 0.11], ["Si", 0.875, 0.375, 0.11], ["Si", 0.625, 0.625, 0.11], ["Si", 0.875, 0.875, 0.11], ["Si", 0.0002, 0.0004, 0.0726], ["Si", 0.2509, 0.2519, 0.0708], ["Si", 0.0046, 0.4986, 0.0713], ["Si", 0.2504, 0.7508, 0.0725], ["Si", 0.4978, 0.0015, 0.0718], ["Si", 0.7516, 0.2493, 0.073], ["Si", 0.4958, 0.5033, 0.0755], ["Si", 0.7509, 0.7511, 0.0737], ["Si", 0.1362, 0.3859, 0.0311], ["Si", 0.3726, 0.122, 0.0329], ["Si", 0.128, 0.8768, 0.0351], ["Si", 0.3729, 0.6205, 0.0381], ["Si", 0.6229, 0.3813, 0.0404], ["Si", 0.8751, 0.126, 0.0351], ["Si", 0.6281, 0.8773, 0.0368], ["Si", 0.8765, 0.6262, 0.0368], ["Si", 0.0197, 0.2346, 0.9991], ["Si", 0.2215, 0.0205, 0.9945], ["Si", 0.9835, 0.7675, 0.0003], ["Si", 0.2718, 0.4605, 0.9805], ["Si", 0.4891, 0.2738, 0.0031], ["Si", 0.7726, 0.9754, 0.9982], ["Si", 0.5183, 0.7294, 0.0041], ["Si", 0.7222, 0.5266, 0.0037], ["Ti", 0.597, 0.6714, 0.4235], ["O", 0.4735, 0.6602, 0.7603], ["Nb", 0.0396, 0.7742, 0.9109], ["O", 0.0227, 0.6855, 0.7691], ["O", 0.3194, 0.2021, 0.5293], ["O", 0.0779, 0.1566, 0.6412], ["O", 0.4996, 0.4242, 0.5239], ["O", 0.9139, 0.4441, 0.8982], ["O", 0.4498, 0.1398, 0.7931], ["O", 0.6221, 0.629, 0.9898], ["O", 0.8562, 0.3381, 0.8421], ["O", 0.863, 0.3789, 0.3798], ["O", 0.5217, 0.9282, 0.8262], ["Nb", 0.3223, 0.2231, 0.8176], ["Nb", 0.2545, 0.5985, 0.5919], ["Nb", 0.7605, 0.5031, 0.7536], ["Ti", 0.7896, 0.0067, 0.9098], ["O", 0.249, 0.941, 0.5337], ["O", 0.527, 0.5584, 0.3954], ["O", 0.9569, 0.2836, 0.9614], ["O", 0.131, 0.9129, 0.8843], ["O", 0.7273, 0.9006, 0.7891], ["Ti", 0.1207, 0.0051, 0.7744], ["O", 0.9668, 0.6592, 0.8835], ["Ti", 0.513, 0.9732, 0.872], ["O", 0.5767, 0.2249, 0.9699], ["O", 0.112, 0.4469, 0.7454], ["O", 0.1219, 0.1315, 0.9876], ["Nb", 0.8562, 0.7893, 0.7849], ["O", 0.185, 0.1449, 0.8], ["O", 0.3871, 0.7439, 0.5784], ["O", 0.2919, 0.7741, 0.7103], ["O", 0.1, 0.3961, 0.6569], ["O", 0.1827, 0.6729, 0.5475], ["Nb", 0.1281, 0.2955, 0.6151], ["Nb", 0.4126, 0.3323, 0.5643], ["O", 0.5365, 0.2519, 0.5786], ["O", 0.1566, 0.2529, 0.3939], ["O", 0.5262, 0.0531, 0.4016], ["O", 0.4788, 0.9161, 0.7536], ["O", 0.9792, 0.2622, 0.7079], ["Nb", 0.021, 0.4284, 0.7024], ["O", 0.3487, 0.6572, 0.5012], ["O", 0.8572, 0.4879, 0.7918], ["O", 0.4786, 0.6221, 0.9041], ["O", 0.5977, 0.4745, 0.7702], ["Nb", 0.5527, 0.4947, 0.8713], ["O", 0.6805, 0.144, 0.8145], ["O", 0.8605, 0.6999, 0.8257], ["O", 0.758, 0.1992, 0.9184], ["O", 0.5635, 0.1367, 0.8814], ["Nb", 0.1735, 0.1406, 0.4333], ["O", 0.5052, 0.1216, 0.4773], ["O", 0.3884, 0.4923, 0.5902], ["O", 0.8897, 0.8777, 0.381], ["O", 0.341, 0.0782, 0.8601], ["O", 0.6675, 0.2507, 0.4076], ["O", 0.3982, 0.8856, 0.9005], ["O", 0.8724, 0.0746, 0.8655], ["O", 0.0713, 0.262, 0.563], ["O", 0.8753, 0.0596, 0.6968], ["O", 0.9815, 0.9184, 0.7827], ["Ti", 0.0337, 0.0679, 0.6852], ["O", 0.3431, 0.1877, 0.4234], ["O", 0.2285, 0.7128, 0.4003], ["O", 0.6586, 0.3971, 0.9085], ["O", 0.7142, 0.544, 0.8575], ["O", 0.2451, 0.9653, 0.9539], ["O", 0.6778, 0.0861, 0.7439], ["Ti", 0.1603, 0.5986, 0.4288], ["Ti", 0.1751, 0.5801, 0.5041], ["O", 0.6656, 0.9244, 0.8894], ["O", 0.2647, 0.5047, 0.4575], ["O", 0.2052, 0.3989, 0.9437], ["Nb", 0.5836, 0.0197, 0.7851], ["O", 0.3934, 0.3737, 0.9854], ["O", 0.049, 0.4537, 0.5072], ["O", 0.4841, 0.3655, 0.4512], ["O", 0.1116, 0.222, 0.4749], ["O", 0.7795, 0.4604, 0.9682], ["O", 0.072, 0.6248, 0.6905], ["Nb", 0.4406, 0.493, 0.4824], ["O", 0.2596, 0.3204, 0.8587], ["O", 0.2644, 0.0242, 0.4651], ["O", 0.7337, 0.0084, 0.9575], ["O", 0.2873, 0.2719, 0.6029], ["O", 0.1193, 0.0528, 0.7274], ["O", 0.0304, 0.722, 0.9605], ["O", 0.3836, 0.174, 0.9278], ["Nb", 0.1159, 0.5621, 0.7846], ["O", 0.0995, 0.6699, 0.4694], ["O", 0.0566, 0.5142, 0.8295], ["Nb", 0.3459, 0.7942, 0.5343], ["O", 0.5634, 0.6035, 0.4682], ["O", 0.1577, 0.1608, 0.9065], ["Nb", 0.3643, 0.7903, 0.7566], ["Nb", 0.5612, 0.2464, 0.9189], ["O", 0.4546, 0.7932, 0.9689], ["Nb", 0.8374, 0.179, 0.8284], ["O", 0.4738, 0.6109, 0.835], ["Nb", 0.2728, 0.2925, 0.9086], ["Nb", 0.8242, 0.1728, 0.7361], ["O", 0.2267, 0.6974, 0.6334], ["Nb", 0.3594, 0.0481, 0.5056], ["O", 0.5134, 0.3891, 0.834], ["Nb", 0.8874, 0.5283, 0.8502], ["O", 0.0454, 0.521, 0.4021], ["O", 0.2681, 0.4304, 0.5242], ["O", 0.1379, 0.4793, 0.5942], ["O", 0.5254, 0.8163, 0.4148], ["O", 0.3568, 0.8996, 0.3729], ["Nb", 0.4471, 0.5168, 0.7946], ["O", 0.7735, 0.6803, 0.7512], ["O", 0.9128, 0.1593, 0.7803], ["O", 0.3127, 0.5933, 0.9639], ["O", 0.2123, 0.7137, 0.909], ["O", 0.276, 0.6275, 0.786], ["O", 0.9136, 0.8951, 0.9156], ["O", 0.2374, 0.8871, 0.7794], ["Nb", 0.3692, 0.7155, 0.9294], ["Nb", 0.137, 0.3151, 0.5195], ["O", 0.8796, 0.8719, 0.9936], ["O", 0.7525, 0.3237, 0.7359], ["O", 0.8688, 0.4978, 0.7087], ["Nb", 0.8322, 0.3524, 0.9316], ["O", 0.3629, 0.3883, 0.3756], ["O", 0.747, 0.7007, 0.4044], ["Nb", 0.1597, 0.7546, 0.6773], ["O", 0.4427, 0.3755, 0.9027], ["O", 0.0645, 0.0313, 0.408], ["O", 0.073, 0.902, 0.6709], ["Nb", 0.2515, 0.0118, 0.9018], ["O", 0.464, 0.9068, 0.5141], ["O", 0.3302, 0.3786, 0.7907], ["Nb", 0.5133, 0.1965, 0.433]]}, "structure_after_r2scan": {"lattice_angstrom": [[10.88, 0.0, 0.0], [0.0, 10.88, 0.0], [0.0, 0.0, 37.089]], "sites_fractional": [["Si", 0.9903, 0.9774, 0.3699], ["Si", 0.2622, 0.2813, 0.3631], ["Si", 0.9737, 0.465, 0.3675], ["Si", 0.2708, 0.775, 0.3648], ["Si", 0.5068, 0.8992, 0.3857], ["Si", 0.7516, 0.2741, 0.3708], ["Si", 0.4723, 0.4776, 0.3609], ["Si", 0.7935, 0.7636, 0.3686], ["Si", 0.1166, 0.3762, 0.327], ["Si", 0.3719, 0.1295, 0.3305], ["Si", 0.1236, 0.8766, 0.3299], ["Si", 0.3725, 0.63, 0.3284], ["Si", 0.6226, 0.3722, 0.3286], ["Si", 0.8705, 0.1253, 0.3368], ["Si", 0.6313, 0.8635, 0.3346], ["Si", 0.8829, 0.6189, 0.3307], ["Si", 0.9933, 0.2421, 0.2942], ["Si", 0.2508, 0.003, 0.2939], ["Si", 0.002, 0.7479, 0.2933], ["Si", 0.2468, 0.5026, 0.2926], ["Si", 0.4978, 0.2462, 0.2929], ["Si", 0.7484, 0.0009, 0.2969], ["Si", 0.5051, 0.7504, 0.2937], ["Si", 0.7491, 0.5014, 0.2936], ["Si", 0.125, 0.125, 0.2567], ["Si", 0.375, 0.375, 0.2567], ["Si", 0.125, 0.625, 0.2567], ["Si", 0.375, 0.875, 0.2567], ["Si", 0.625, 0.125, 0.2567], ["Si", 0.875, 0.375, 0.2567], ["Si", 0.625, 0.625, 0.2567], ["Si", 0.875, 0.875, 0.2567], ["Si", 0.0, 0.0, 0.22], ["Si", 0.25, 0.25, 0.22], ["Si", 0.0, 0.5, 0.22], ["Si", 0.25, 0.75, 0.22], ["Si", 0.5, 0.0, 0.22], ["Si", 0.75, 0.25, 0.22], ["Si", 0.5, 0.5, 0.22], ["Si", 0.75, 0.75, 0.22], ["Si", 0.125, 0.375, 0.1833], ["Si", 0.375, 0.125, 0.1833], ["Si", 0.125, 0.875, 0.1833], ["Si", 0.375, 0.625, 0.1833], ["Si", 0.625, 0.375, 0.1833], ["Si", 0.875, 0.125, 0.1833], ["Si", 0.625, 0.875, 0.1833], ["Si", 0.875, 0.625, 0.1833], ["Si", 0.0, 0.25, 0.1467], ["Si", 0.25, 0.0, 0.1467], ["Si", 0.0, 0.75, 0.1467], ["Si", 0.25, 0.5, 0.1467], ["Si", 0.5, 0.25, 0.1467], ["Si", 0.75, 0.0, 0.1467], ["Si", 0.5, 0.75, 0.1467], ["Si", 0.75, 0.5, 0.1467], ["Si", 0.125, 0.125, 0.11], ["Si", 0.375, 0.375, 0.11], ["Si", 0.125, 0.625, 0.11], ["Si", 0.375, 0.875, 0.11], ["Si", 0.625, 0.125, 0.11], ["Si", 0.875, 0.375, 0.11], ["Si", 0.625, 0.625, 0.11], ["Si", 0.875, 0.875, 0.11], ["Si", 0.0009, 0.9986, 0.0728], ["Si", 0.2497, 0.2516, 0.071], ["Si", 0.0055, 0.4964, 0.0717], ["Si", 0.2538, 0.7465, 0.0726], ["Si", 0.4986, 0.0005, 0.0724], ["Si", 0.7527, 0.2479, 0.0737], ["Si", 0.496, 0.5029, 0.0753], ["Si", 0.7517, 0.75, 0.0741], ["Si", 0.1315, 0.3805, 0.0308], ["Si", 0.373, 0.1204, 0.0336], ["Si", 0.1288, 0.8716, 0.0358], ["Si", 0.3667, 0.6103, 0.0361], ["Si", 0.6247, 0.3785, 0.0412], ["Si", 0.8721, 0.1223, 0.0356], ["Si", 0.6261, 0.8744, 0.0373], ["Si", 0.8763, 0.623, 0.0375], ["Si", 0.017, 0.2289, 0.0006], ["Si", 0.2208, 0.0186, 0.997], ["Si", 0.9818, 0.7649, 0.0015], ["Si", 0.2796, 0.4646, 0.9859], ["Si", 0.4916, 0.2708, 0.0045], ["Si", 0.7717, 0.9714, 0.9998], ["Si", 0.5172, 0.7241, 0.0062], ["Si", 0.7217, 0.5239, 0.0047], ["Ti", 0.6059, 0.6488, 0.4248], ["O", 0.4828, 0.6747, 0.7783], ["Nb", 0.041, 0.7691, 0.9119], ["O", 0.0197, 0.6698, 0.7672], ["O", 0.328, 0.1728, 0.5333], ["O", 0.0884, 0.1318, 0.6451], ["O", 0.512, 0.3921, 0.5245], ["O", 0.9137, 0.4427, 0.8988], ["O", 0.4422, 0.1269, 0.7946], ["O", 0.6212, 0.6255, 0.9907], ["O", 0.8472, 0.335, 0.8442], ["O", 0.8622, 0.3735, 0.3811], ["O", 0.523, 0.9221, 0.8273], ["Nb", 0.3107, 0.1989, 0.8209], ["Nb", 0.2695, 0.5739, 0.5928], ["Nb", 0.7456, 0.4888, 0.7525], ["Ti", 0.79, 0.0013, 0.9117], ["O", 0.2607, 0.908, 0.5334], ["O", 0.5404, 0.5355, 0.3963], ["O", 0.9551, 0.2771, 0.9623], ["O", 0.1282, 0.9157, 0.8868], ["O", 0.722, 0.8882, 0.7887], ["Ti", 0.1209, 0.9871, 0.7744], ["O", 0.9709, 0.6561, 0.8825], ["Ti", 0.5201, 0.9643, 0.8739], ["O", 0.5782, 0.2216, 0.9706], ["O", 0.0996, 0.4234, 0.7451], ["O", 0.1184, 0.1252, 0.9889], ["Nb", 0.8499, 0.7772, 0.7828], ["O", 0.1714, 0.1261, 0.8019], ["O", 0.4015, 0.7174, 0.5801], ["O", 0.3012, 0.7416, 0.7137], ["O", 0.0752, 0.3728, 0.6553], ["O", 0.1973, 0.6431, 0.5497], ["Nb", 0.1335, 0.2686, 0.6146], ["Nb", 0.4242, 0.3049, 0.5643], ["O", 0.5463, 0.2282, 0.5816], ["O", 0.171, 0.2492, 0.3975], ["O", 0.5517, 0.0202, 0.4069], ["O", 0.4721, 0.9109, 0.7536], ["O", 0.9661, 0.2465, 0.7098], ["Nb", 0.0089, 0.411, 0.7007], ["O", 0.3626, 0.6299, 0.5033], ["O", 0.8252, 0.4789, 0.7939], ["O", 0.4967, 0.6294, 0.9065], ["O", 0.5767, 0.4737, 0.7624], ["Nb", 0.5549, 0.4968, 0.8739], ["O", 0.6751, 0.1335, 0.8156], ["O", 0.8613, 0.6907, 0.8241], ["O", 0.7576, 0.1958, 0.9196], ["O", 0.5642, 0.1281, 0.8832], ["Nb", 0.1846, 0.1203, 0.4325], ["O", 0.5104, 0.1026, 0.4788], ["O", 0.4006, 0.4645, 0.5898], ["O", 0.8899, 0.8715, 0.3819], ["O", 0.3361, 0.0755, 0.8606], ["O", 0.6697, 0.237, 0.4065], ["O", 0.4, 0.8888, 0.9022], ["O", 0.8669, 0.072, 0.8663], ["O", 0.0778, 0.2345, 0.5656], ["O", 0.8863, 0.0333, 0.7007], ["O", 0.9787, 0.9056, 0.7795], ["Ti", 0.0422, 0.0371, 0.6858], ["O", 0.358, 0.154, 0.4202], ["O", 0.228, 0.7055, 0.4019], ["O", 0.6583, 0.3933, 0.9103], ["O", 0.7143, 0.555, 0.8622], ["O", 0.248, 0.9646, 0.9561], ["O", 0.6762, 0.0729, 0.7444], ["Ti", 0.165, 0.5857, 0.4298], ["Ti", 0.1838, 0.553, 0.5046], ["O", 0.6677, 0.9131, 0.8911], ["O", 0.2722, 0.4907, 0.4572], ["O", 0.2113, 0.3961, 0.9471], ["Nb", 0.5793, 0.0106, 0.7849], ["O", 0.3995, 0.3721, 0.9866], ["O", 0.0639, 0.43, 0.5109], ["O", 0.4826, 0.3394, 0.4518], ["O", 0.1306, 0.1997, 0.4759], ["O", 0.7809, 0.4586, 0.9689], ["O", 0.0795, 0.5999, 0.6926], ["Nb", 0.4483, 0.4657, 0.4832], ["O", 0.2541, 0.3088, 0.8601], ["O", 0.2732, 0.0062, 0.467], ["O", 0.732, 0.0042, 0.9587], ["O", 0.2945, 0.25, 0.606], ["O", 0.1309, 0.0372, 0.7279], ["O", 0.0265, 0.7178, 0.9612], ["O", 0.3854, 0.174, 0.9292], ["Nb", 0.1113, 0.5447, 0.7817], ["O", 0.1071, 0.6495, 0.4715], ["O", 0.0446, 0.5015, 0.8267], ["Nb", 0.364, 0.7679, 0.5353], ["O", 0.5727, 0.5755, 0.4692], ["O", 0.1603, 0.1594, 0.9099], ["Nb", 0.3664, 0.778, 0.7608], ["Nb", 0.5622, 0.2416, 0.9201], ["O", 0.453, 0.791, 0.9708], ["Nb", 0.8299, 0.1753, 0.8296], ["O", 0.4324, 0.5831, 0.8426], ["Nb", 0.274, 0.2945, 0.9111], ["Nb", 0.8281, 0.1564, 0.7374], ["O", 0.2423, 0.6692, 0.6362], ["Nb", 0.3713, 0.0228, 0.5066], ["O", 0.5477, 0.3984, 0.8313], ["Nb", 0.8844, 0.5226, 0.851], ["O", 0.0447, 0.5128, 0.4037], ["O", 0.2845, 0.401, 0.521], ["O", 0.1564, 0.4506, 0.5966], ["O", 0.5221, 0.7856, 0.4149], ["O", 0.3592, 0.8919, 0.3767], ["Nb", 0.4442, 0.4985, 0.7986], ["O", 0.7712, 0.6673, 0.7501], ["O", 0.9086, 0.1469, 0.7824], ["O", 0.3213, 0.5849, 0.9604], ["O", 0.2136, 0.7203, 0.9113], ["O", 0.2736, 0.6025, 0.7818], ["O", 0.9145, 0.8922, 0.917], ["O", 0.2374, 0.8695, 0.7832], ["Nb", 0.3751, 0.7134, 0.931], ["Nb", 0.1509, 0.2856, 0.5208], ["O", 0.8796, 0.8698, 0.9938], ["O", 0.7523, 0.3065, 0.74], ["O", 0.8572, 0.4804, 0.7073], ["Nb", 0.8331, 0.3495, 0.9329], ["O", 0.3649, 0.3837, 0.3762], ["O", 0.754, 0.691, 0.4059], ["Nb", 0.1731, 0.7254, 0.6792], ["O", 0.4445, 0.3717, 0.9012], ["O", 0.068, 0.0205, 0.407], ["O", 0.0855, 0.8723, 0.6736], ["Nb", 0.2501, 0.0103, 0.905], ["O", 0.4792, 0.8817, 0.5157], ["O", 0.3341, 0.3614, 0.7952], ["Nb", 0.5222, 0.1707, 0.4328]]}, "definitions": "The barrier for holes is the channel's valence edge less the insulator's, and that for electrons is the insulator's conduction edge less the channel's. By our own rule, the glass's valence edge passes over one filled level for every 20 anions, which in oxides usually puts it 0.2 to 0.7 eV under the highest, and with nitrogen can put it further. Its conduction edge passes over up to as many empty levels that are spread over fewer than ten atoms.", "notes_on_the_results": {"why_null": "Most of this design's stacks have no gap, so charge can cross their interfaces and pin the line-up. The mean barriers are left null, as are those of each stack with no gap."}, "run_times": ["r²SCAN and HSE06 on the channel's crystal in our DFT code (8 atoms): 26 s on 16 vCPUs (Intel Xeon).", "melt, quench and vibrations of the glass with PET-MAD, 6 runs (102 atoms): 1,759 to 2,333 s each on 4 vCPUs (AMD EPYC).", "r²SCAN relaxation of the glass in our DFT code, 6 runs (102 atoms): 398 to 823 s each on 16 vCPUs (AMD EPYC).", "levels of the glass in our DFT code, once with HSE06 and twice with dielectric-dependent PBE0, 6 runs (102 atoms): 441 to 710 s each on 16 vCPUs (AMD EPYC).", "melt and quench of the insulator on the channel with PET-MAD, 10 runs (223 atoms): 763 to 1,751 s each on 16 vCPUs (AMD EPYC, Intel Xeon).", "r²SCAN relaxation of the stack in our DFT code, 10 runs (223 atoms): 182 to 575 s each on 16 vCPUs (AMD EPYC, Intel Xeon)."]}